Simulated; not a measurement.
{"formula": "KOsCl2F6", "space_group": "Pmmn", "property": "refractive index and optical absorption", "method": {"name": "r²SCAN+rVV10 by independent particles, moved to HSE06's gap, without excitons, local fields, phonons or spin–orbit coupling", "program": "dft", "known_error": "We have no test on magnets, and in our tests on 54 other crystals with direct gaps over 1.2 eV, it missed the refractive index measured below the gap by 3% on average."}, "notes": ["In a magnet one shift for all transitions is crude, and those within an ion's own shell, which colour many such crystals, are missing. Local fields would lower the index and the absorption most for light polarised perpendicular to its layers. In our tests on four layered semiconductors, that index less the one within the layers was 0.2 to 0.6 too high, so a large birefringence may be half the real one, and a small one many times too small or of the wrong sign. If p, d or f levels of Os form a band edge, spin–orbit coupling mixes them, which can brighten a weak or forbidden transition, though not one that parity forbids, and can shrink the spread between polarisations.", "Spin–orbit coupling, which is left out, may change the gap and this spectrum.", "The onsets share the error of HSE06's gap. In our one test on a magnet of a 4d or 5d metal HSE06's gap was about 2 eV wider than the measured one, and in 44 magnetic insulators of 3d metals it missed by 0.7 eV on average.", "The remaining notes are on the crystal's structure and ground state.", "Without a U, the gap in r²SCAN+rVV10 of a compound with moments on an open d shell can be several times too narrow.", "With spin–orbit coupling a gap in r²SCAN+rVV10 is usually too narrow, so it needn't be nearer the real one than the gap without.", "The magnetic orders were compared without spin–orbit coupling, which is strong on Os, and can change which is lowest.", "r²SCAN+rVV10 can choose the wrong magnetic order, or give one to a crystal that really has none."], "caution": "Some of these results are doubtful; see the notes after them.", "structure": {"origin_choice": 2, "cell": {"a": 6.015, "b": 8.841, "c": 8.038}, "sites": [["K", "2a", 0.25, 0.25, 0.2018], ["Os", "2b", 0.25, 0.75, 0.2141], ["Cl", "4e", 0.25, 0.6368, 0.7022], ["F", "4e", 0.25, 0.5364, 0.2133], ["F", "4f", 0.5245, 0.25, 0.6246], ["F", "4f", 0.5263, 0.25, 0.952]], "relaxed_in": "r²SCAN+rVV10", "starting_structure": "a calculated one from the Alexandria database"}, "values": {"refractive_index_at_long_wavelengths": 1.51, "electronic_permittivity": 2.29, "refractive_index_at_589_nm": 1.53, "refractive_index_at_589_nm_by_polarisation": {"along a": 1.5, "along b": 1.6, "along c": 1.49}, "birefringence_at_long_wavelengths": 0.104, "birefringence_at_589_nm": 0.109, "abbe_number": 42, "onset_of_direct_absorption_at_1_per_μm_eV": 3.81, "onset_above_band_gap_eV": 0.11, "onset_of_direct_absorption_at_10_per_μm_eV": 6.35, "direct_absorption_at_589_nm_per_μm": 0, "efficiency_of_an_ideal_solar_cell_0.5_μm_thick_by_direct_absorption_percent": 0.2}, "ground_state": {"method": "r²SCAN+rVV10", "program": "dft", "energy_above_hull_meV_per_atom": 81, "magnetic_order": "antiferromagnetic"}, "notes_on_the_results": {"notes": ["Every transition is moved up by 1.55 eV, which makes the least direct gap 3.70 eV, as in HSE06. That is also its band gap.", "The transition across r²SCAN+rVV10's least direct gap is forbidden or nearly so: its Kane energy 2|p|²/m is under 0.01 eV. No transition at that point up to 3.0 eV higher has a mean Kane energy of 1 eV.", "Some polarisation reaches 1 per μm at 3.79 eV, but from 4.18 to 4.58 eV none does, and only at 4.64 eV do they all. By axis, it is first reached at 3.79 eV along a, 3.84 eV along b and 4.58 eV along c. In between, the strongest absorption falls back to 0.00 per μm, at 4.37 eV.", "Up to 11 eV, the mean ε₂, smoothed by 0.1 eV, has 5 peaks, of which the lowest in energy and the most prominent are 0.20 at 4.9 eV, 4.0 at 7.0 eV, 6.5 at 9.7 eV and 2.2 at 10.2 eV.", "A weaker band lies below the main absorption, and the onset at 1 per μm may be either's.", "The remaining notes are on the crystal's structure and ground state.", "The crystal's relaxation moved far from the starting structure.", "The ground state's band edges weren't searched for again with spin–orbit coupling, so its gap with that may be too wide."]}, "run_times": {"this_property": ["HSE06 single point with band energies (40 atoms, 8 k-points, bands at 4 k-points, spin-polarised): 2.4 min on 32 vCPUs (Intel Xeon).", "r²SCAN+rVV10 single point with independent-particle optics (40 atoms, 64 k-points, 343 bands, k·p interpolation between the k-points, spin-polarised): 5.8 min on 16 vCPUs (Intel Xeon).", "r²SCAN+rVV10 single point with independent-particle optics (40 atoms, 64 k-points, 1 k-point for the optics, 85 empty bands, spin-polarised): 2.3 min on 16 vCPUs (Intel Xeon).", "Together these used 3.4 vCPU-hours."]}}